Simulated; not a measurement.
{"formula": "C14H11ClN2O", "space_group": "P-1", "property": "Bader charges", "method": {"name": "r²SCAN+rVV10, with Bader's analysis of the density", "program": "our DFT code", "known_error": "In our tests on over 100 crystals, our DFT code's and VASP's mean charges of an element differed by 0.01 e in the median, and by about 0.3 e at most, in perchlorates, where our DFT code's match a calculation with all the electrons."}, "notes": ["Sites are numbered by element in the order of the structure's list, and are given only where an element's atoms differ by 0.05 e or more.", "A Bader charge is not an oxidation state: in a salt it's usually smaller, and in an alloy it also counts how the atoms share the space.", "Our own script averages the atoms' charges, and gives any maximum of the density on a bond between two like atoms of a non-metal or metalloid to those atoms.", "The remaining notes are on the crystal's structure and ground state.", "In a crystal of molecules, the gap in r²SCAN+rVV10 was typically 35 to 45% narrower than by G₀W₀ in our tests."], "structure": {"cell": {"a": 5.708, "b": 8.177, "c": 12.709, "alpha": 74.13, "beta": 88.62, "gamma": 85.6}, "sites": [["C", "2i", 0.0228, 0.4769, 0.3487], ["C", "2i", 0.0313, 0.3606, 0.6387], ["C", "2i", 0.1325, 0.598, 0.703], ["C", "2i", 0.2135, 0.9149, 0.871], ["C", "2i", 0.2415, 0.2713, 0.6798], ["C", "2i", 0.3051, 0.092, 0.6704], ["C", "2i", 0.308, 0.7882, 0.9602], ["C", "2i", 0.3188, 0.2262, 0.1312], ["C", "2i", 0.3447, 0.5094, 0.7428], ["C", "2i", 0.3556, 0.9649, 0.7805], ["C", "2i", 0.398, 0.3466, 0.7318], ["C", "2i", 0.4113, 0.102, 0.2209], ["C", "2i", 0.4507, 0.9213, 0.3823], ["C", "2i", 0.4622, 0.2811, 0.0399], ["H", "2i", -0.0062, 0.0096, 0.6432], ["H", "2i", 0.0358, 0.9704, 0.8738], ["H", "2i", 0.0895, 0.6953, 0.4036], ["H", "2i", 0.0897, 0.7249, 0.7116], ["H", "2i", 0.1885, 0.4089, 0.3793], ["H", "2i", 0.141, 0.2826, 0.1313], ["H", "2i", 0.2742, 0.8672, 0.5267], ["H", "2i", 0.3942, 0.3781, 0.969], ["H", "2i", 0.4678, 0.567, 0.783], ["H", "2i", 0.4379, 0.7226, 0.2357], ["H", "2i", 0.4539, 0.2404, 0.4732], ["O", "2i", 0.1467, 0.0384, 0.6045], ["N", "2i", 0.2959, 0.0289, 0.3202], ["N", "2i", 0.409, 0.828, 0.4834], ["Cl", "2i", 0.1305, 0.712, 0.0739]], "relaxed_in": "r²SCAN+rVV10", "starting_structure": "a measured one from the Crystallography Open Database"}, "values": {"mean_charges_e": {"C": 0.14, "H": 0.19, "O": -1.18, "N": -1.3, "Cl": -0.26}, "charges_of_unlike_sites_e": {"C1": -0.03, "C2": -0.04, "C3": -0.05, "C4": 0.01, "C5": -0.05, "C6": 0.58, "C7": 0.04, "C8": -0.01, "C9": -0.05, "C10": -0.04, "C11": -0.05, "C12": 0.36, "C13": 1.27, "C14": 0.01, "H1": 0.63, "H2": 0.09, "H3": 0.08, "H4": 0.06, "H5": 0.02, "H6": 0.08, "H7": 0.5, "H8": 0.08, "H9": 0.06, "H10": 0.06, "H11": 0.44}, "mean_basin_volumes_Å3": {"C": 10.1, "H": 5.4, "O": 15.5, "N": 15.8, "Cl": 30.8}}, "ground_state": {"method": "r²SCAN+rVV10", "program": "our DFT code", "energy_above_hull_meV_per_atom": 247, "magnetic_order": "none"}, "run_times": {"this_property": ["Our DFT code, r²SCAN+rVV10 single point with Bader charges (58 atoms, 80 k-points): 39 s on 16 vCPUs (AMD EPYC)."]}}